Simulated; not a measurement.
{"formula": "Y6PtSn2", "space_group": "P-62m", "property": "magnetic ground state among collinear orders", "method": {"name": "r²SCAN", "program": "dft", "known_error": "On metals with no moment on V to Ni or in an f shell in our tests, it told rightly whether a magnet has a net moment or is an antiferromagnet in 4 of 7, gave moments to 7 of 18 that have no magnetic order, and made weak magnets' moments several times too large. Its competing phases and elements may have used any of our builds. Put on one zero, their energies agreed within 0.13 meV per atom in nine of ten, but about one magnetic run in fifty ended in another state."}, "notes": ["The moments are spins alone, and a site's is that within a sphere whose radius is about 0.4 of its atom's shortest bond.", "A label such as Y1 counts that element's sites, in the structure's order.", "The values with spin–orbit coupling rest on a further run, with no atom moved and the spins started along c. All the others leave it out.", "The polarisation is averaged over about 0.1 eV.", "r²SCAN can give a metal moments that are too large, or that the real one lacks, and can choose the wrong order."], "caution": "Some of these results are doubtful; see the notes after them.", "structure": {"cell": {"a": 8.384, "c": 4.128}, "sites": [["Y", "3f", 0.4023, 0, 0], ["Y", "3g", 0.7549, 0, 0.5], ["Pt", "1a", 0, 0, 0], ["Sn", "2d", "1/3", "2/3", 0.5]], "relaxed_in": "r²SCAN", "starting_structure": "a calculated one from the Alexandria database"}, "values": {"magnetic_order": "ferromagnetic", "kind_of_order_is_decided_in_this_method": true, "net_moment_μB_per_formula_unit": 3.13, "magnetisation_T": 0.15, "site_moments_μB": {"Y1": 0.29, "Y2": 0.15, "Pt": 0.06, "Sn": -0.07}, "spin_polarisation_at_fermi_level_percent": 63, "with_spin_orbit": {"sizes_of_spin_moments_μB": {"Y": {"from": 0.15, "to": 0.3}}, "net_spin_moment_μB_per_formula_unit": 3.22}, "without_it_on_the_same_k_points": {"sizes_of_spin_moments_μB": {"Y": {"from": 0.15, "to": 0.3}}, "net_spin_moment_μB_per_formula_unit": 3.16}, "list_of_orders": [{"order": "parallel spins", "energy_meV_per_magnetic_atom": 0}, {"order": "parallel spins (0.2 μB on only half of the Y)", "energy_meV_per_magnetic_atom": 21}, {"order": "another order (0.2 μB on only 1/3 of the Y)", "energy_meV_per_magnetic_atom": 31}, {"order": "no moments", "energy_meV_per_magnetic_atom": 77}]}, "ground_state": {"method": "r²SCAN", "program": "dft", "energy_above_hull_meV_per_atom": 35}, "notes_on_the_results": {"notes": ["By their coarse meshes of k-points, the list's energies can be several meV off.", "This is the lowest state found from eight collinear starts. The list's distances and energies, per Y, are from rougher runs with fewer k-points, on the structure relaxed from parallel spins. With the two compared states relaxed and with the full k-points, the best other state lies 29 meV per Y higher.", "The best other state has relaxed into a structure that differs from the ground state's by a strain of up to 2.2% and shifts of up to 0.07 Å. A start with parallel spins that is relaxed from there reaches no clearly lower form."]}}